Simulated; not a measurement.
{"formula": "La3Au3Bi4", "space_group": "I-43d", "property": "point defect", "of": {"defect": "La on Au's site"}, "method": {"name": "HSE06 supercell at one k-point, with the atoms held where r²SCAN+rVV10 left them after a search in PBEsol, and corrected for its size, with a higher spin's energy counted from its closed shell's by a second code", "program": "VASP 6.6.1, with our DFT code for the band gap and the permittivities, our DFT code for the step to the valence-band top, our DFT code for the energy of a higher spin against its closed shell, and pydefect 0.10.1 for the correction", "known_error": "This sort of defect wasn't checked systematically, but donors' levels deeper than 0.1 eV were 0.3 eV from measured ones on average, and anion vacancies' 0.5 eV. Any check of this hybrid's levels against measurement, here or in the notes, used r²SCAN's step from the supercell's highest filled level to the valence-band top. None was repeated with the hybrid's own step, which is used here. That step is calculated in our DFT code, and is taken to be the same in VASP. None of those checks against measurement had a state whose energy was counted from its closed shell's by a second code, as one is here."}, "notes": ["Charges from +2 to −2 were calculated, in a supercell of 60 atoms whose images lie 10.3 Å apart. There, at one mean-value k-point, away from Γ, VASP relaxed 19 defect structures with PBEsol, and then, with r²SCAN+rVV10, the best at each charge that the defect held. A relaxation stops, often at its first step in the second functional, once it is predicted to gain under 4 meV more in the first or 8 meV in the second, and that gain is counted. One that runs out of steps may have up to 50 meV left. The size correction (after Kumagai and Oba) uses a static permittivity of 34.", "The remaining notes are on the crystal's structure and ground state.", "The ground state's band edges weren't searched for again with spin–orbit coupling, so its gap with that may be too wide. The ground state's two gaps alone don't show whether spin–orbit coupling has inverted the bands.", "Without spin–orbit coupling, the gap in r²SCAN+rVV10 of a compound of Pb, Bi or Po can be far wider than the real one, as it is in PbTe and Bi₂Te₃.", "With spin–orbit coupling a gap in r²SCAN+rVV10 is usually too narrow, unless the bands are inverted, so it needn't be nearer the real one than the gap without."], "caution": "Some of these results are doubtful; see the notes after them.", "structure": {"cell": {"a": 10.334}, "sites": [["La", "12a", 0.375, 0, 0.25], ["Au", "12b", 0.875, 0, 0.25], ["Bi", "16c", 0.0874, 0.0874, 0.0874]], "relaxed_in": "r²SCAN+rVV10", "starting_structure": "a calculated one from the Materials Project"}, "values": {"host_band_gap_eV": 0.77, "stable_charges": [2, 1, 0], "transition_levels": [{"charges": "+2/+1", "above_valence_band_eV": null, "below_conduction_band_eV": null}, {"charges": "+1/0", "above_valence_band_eV": null, "below_conduction_band_eV": null}]}, "ground_state": {"method": "r²SCAN+rVV10", "program": "our DFT code", "energy_above_hull_meV_per_atom": 0, "magnetic_order": "none"}, "notes_on_the_results": {"notes": ["VASP then ran HSE06 on five of the defect's structures and on the perfect cell, with the atoms held. Those are the states that were stable in r²SCAN or might become so, with any other spin that lay lowest in PBEsol but that neither of the two could hold, and the hybrid hasn't tested any other charge. The valence-band top is the perfect cell's highest level, moved by HSE06's own step from its k-point to the true top, and the gap of 0.8 eV is HSE06's by our DFT code. These values leave out spin–orbit coupling, which narrows the ground state's gap by 0.20 eV. The step from the perfect cell's highest filled level to the valence-band top is 0.16 eV, by two HSE06 runs in our DFT code on r²SCAN+rVV10's structures: the perfect supercell at its one k-point, and the crystal's own cell on a k-mesh. Having only one k-point shifts that level, usually downwards through the exact exchange, and counting the step from it cancels that error.", "A carrier is widely spread in the hybrid. In so small a cell its exchange with itself and the size correction then make its level too deep, so that isn't settled.", "As the Fermi level rises through the gap, the defect's charge goes from +2 to +1, then 0. (+2/+1) isn't settled, and came out 0.58 eV above the valence-band top and 0.19 eV below the conduction-band bottom. (+1/0) isn't settled, and came out 0.73 eV above the valence-band top and 0.04 eV below the conduction-band bottom. No negative state was found to be stable in the gap (though the crossing (0/−1) lies only 0.06 eV inside the conduction band).", "Counting from the valence-band top, the study from r²SCAN+rVV10's energies, in the same gap, has (+2/+1) at 0.65 eV; (+1/0) at 0.76 eV.", "At a charge of +2, it has 4 Bi at 3.08 Å and 4 La at 3.35 to 3.41 Å, where Au had 4 Bi at 2.91 Å and 4 La at 3.16 Å. At a charge of +1, with one unpaired electron, it has 4 Bi at 3.08 Å and 4 La at 3.33 Å, where Au had 4 Bi at 2.91 Å and 4 La at 3.16 Å. At a charge of 0, with two unpaired electrons, it has 4 Bi at 3.05 to 3.14 Å and 4 La at 3.25 to 3.35 Å, where Au had 4 Bi at 2.91 Å and 4 La at 3.16 Å.", "Where a closed shell's last filled and first empty orbitals lay close in energy and were at least partly localised, our DFT code relaxed it in r²SCAN+rVV10 both without spin and as a triplet. For the charge of 0, where they lay 0.26 eV apart, the triplet was then relaxed in VASP too, and there it lies 0.06 eV higher than the closed shell. So the spin at 0 is unsure in r²SCAN+rVV10. Our DFT code then ran HSE06 on both spins, each held at its own structure in r²SCAN+rVV10. The higher spin's energy is VASP's for the closed shell plus our DFT code's difference, and its atoms' spins are our DFT code's, by Hirshfeld's partition. In HSE06 the triplet at 0 is 0.04 eV higher than the closed shell, but the triplet is kept, since the other's wide orbital gains too much by exchange with itself in so small a cell. That is too near for HSE06 to settle the spin. No state with opposed spins and no net moment was sought.", "At a charge of 0 a carrier has a wide orbital, which in so small a cell gains up to 0.08 eV too much by exchange with itself, so it may be bound that much less.", "Where La has a partly filled d or f shell, its levels are less sure, since its structures and spins come from semilocal functionals, and a hybrid too can misplace such a shell. Much of the conduction-band bottom lies on La, whose 4f levels r²SCAN+rVV10 misplaces, so the defect's levels are less sure than usual.", "These further numbers aren't settled. Another state at a charge of 0 isn't counted, since a carrier has a wide orbital, which in so small a cell gains too much by exchange with itself. If it is counted, then by HSE06's own states, at +2, +1, 0, −1 and −2, (+1/0) lies 0.08 eV below the conduction-band bottom. The energy of so spread an electron depends on the cell. At its one k-point, the perfect crystal's lowest empty level lies 0.42 eV above the conduction-band bottom, and the electron gains up to 0.08 eV by exchange with itself.", "Each charge's spin was chosen at a k-point that splits degenerate levels, and in PBEsol unless another came close there or a triplet was run as above, so a higher one may be the true one. Only the nearest neighbours are listed, so longer bonds may be left out."]}, "run_times": {"this_property": ["Our DFT code, r²SCAN single point, 2 runs (20 atoms): 20 s (3×3×3 k-mesh) and 44 s (5×5×5 k-mesh) on 4 vCPUs (AMD EPYC).", "Our DFT code, r²SCAN single point with band energies, 2 runs (20 atoms, 4×4×4 k-mesh): 18 s (bands at 20 k-points) and 32 s (bands at 28 k-points) on 16 vCPUs (AMD EPYC).", "Our DFT code, r²SCAN single point with band energies (20 atoms, 4×4×4 k-mesh, bands at 12 k-points): 56 s on 4 vCPUs (AMD EPYC).", "Our DFT code, HSE06 single point with band energies (20 atoms, 3×3×3 k-mesh, bands at 3 k-points): 4.8 min on 16 vCPUs (AMD EPYC).", "Our DFT code, r²SCAN single point with band energies (20 atoms, 32 k-points, bands at 4 k-points): 32 s on 4 vCPUs (AMD EPYC).", "Our DFT code, r²SCAN DFPT Γ-point phonons, permittivity and Born charges with their ground state (20 atoms, 5×5×5 k-mesh, further k-points of its own for the field's response): 5.3 min on 16 vCPUs (AMD EPYC).", "pydefect, finite-size charge corrections, 22 runs: 2 to 4 s each on 4 vCPUs, summing to 50 s.", "Our DFT code, r²SCAN+rVV10 relaxation of a supercell's atoms, to compare its spins, 2 runs (60 atoms, 1 k-point): 1.8 min (2 steps) and 19 min (spin-polarised, 4 steps) on 4 vCPUs (Intel Xeon).", "Our DFT code, HSE06 single point of a supercell, to compare its spins, 2 runs (60 atoms, 1 k-point): 7.8 min and 17 min (spin-polarised) on 4 vCPUs (Intel Xeon).", "Our DFT code, HSE06 single point of the perfect supercell for the step to the valence-band top (60 atoms, 1 k-point): 55 s on 16 vCPUs (Intel Xeon).", "Our DFT code, HSE06 single point with band edges for the step to the valence-band top (20 atoms, 64 k-points): 4.0 min on 16 vCPUs (Intel Xeon).", "Its runs, timed or not, include those on the perfect crystal, and the semilocal search for the defect's structures."]}}